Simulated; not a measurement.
{"formula": "Y6CoIn2", "space_group": "Fm-3m", "property": "orbital make-up of the electronic states", "method": {"name": "r²SCAN, with Löwdin's projections of the states", "program": "our DFT code", "known_error": "In our tests on 61 crystals, our DFT code and VASP agreed within 0.05 eV on a centre and 1 point on a share nine times in ten, but another choice of orbitals often changes a share by 10 to 60% of itself, and typically moves a centre by 0.1 eV, or by 0.3 for an early metal's d and 0.7 for a metal's p."}, "notes": ["Our DFT code projects the states on free atoms' orbitals, made orthogonal by Löwdin's method, and our own script averages over energy, so counts and shares are approximate.", "A shell's centre is the mean energy of the middle 80% of its filled states, over all its element's atoms, and its marks are the means around their 10% and 90% points. Its count includes its share of the bonds, so a formally empty shell has one too.", "Energies are from the Fermi level, and states are counted down to −12 eV, or −17 for Y 4d, In 5s and In 5p. A shell may have gaps between its marks, so its centre is a mean and needn't be a level. Weight in a distant band can pull a mark far out, and the centre too.", "Densities of states are of both spins, and are converged to about 5%, except beside narrow peaks and in dips. Those at the Fermi level are averaged over about 0.1 eV, so beside a steep edge they take in its tail.", "The rest of the states lies in shells that aren't named, such as most elements' outer s, or in no orbital, as between the atoms. Most metals' empty p shells aren't projected on, so their neighbours' counts and shares take in part of that weight.", "The d shell of Y is wide enough to take in part of the neighbours' states, so its weight in the filled states and at the Fermi level can be too high.", "These states are calculated without spin–orbit coupling, which would split In 5p.", "The remaining notes are on the crystal's structure and ground state.", "r²SCAN puts the magnetic metals Cr, Fe and Co too low in energy beside many of their compounds, so one that has been made can seem unstable, most of all where that element is among its competing phases.", "r²SCAN can give a metal moments that are too large, or that the real one lacks, and can choose the wrong order."], "caution": "The crystal's structure or ground state is in some doubt; see the notes after the results.", "structure": {"cell": {"a": 10.05}, "sites": [["Y", "24e", 0.2519, 0, 0], ["Co", "4a", 0, 0, 0], ["In", "8c", 0.25, 0.25, 0.25]], "relaxed_in": "r²SCAN", "starting_structure": "a calculated one from the Alexandria database"}, "values": {"filled_shells": {"Y 4d": {"electrons_per_atom": 2.0, "centre_eV": -1.4, "lower_mark_eV": -3.5, "upper_mark_eV": -0.2}, "Co 3d": {"electrons_per_atom": 8.0, "centre_eV": -2.17, "lower_mark_eV": -2.5, "upper_mark_eV": -1.4}, "In 5s": {"electrons_per_atom": 1.2, "centre_eV": -5.3, "lower_mark_eV": -5.9, "upper_mark_eV": -3.8}, "In 5p": {"electrons_per_atom": 2.6, "centre_eV": -1.34, "lower_mark_eV": -2.9, "upper_mark_eV": -0.4}}, "states_at_the_fermi_level_per_eV_per_atom": 0.77, "mean_states_per_eV_per_atom_in_ranges_from_the_fermi_level": {"−1.5 to 0 eV": 0.84, "−0.3 to 0 eV": 0.81, "0 to 0.3 eV": 0.48, "0 to 1.5 eV": 0.9}, "shares_at_the_fermi_level_percent": {"Y 4d": 70, "In 5p": 14, "Co 3d": 2, "the rest": 13}, "states_at_the_fermi_level_per_eV_per_atom_of_its_element": {"Y 4d": 0.81, "Co 3d": 0.17, "In 5s": 0.017, "In 5p": 0.48}}, "ground_state": {"method": "r²SCAN", "program": "our DFT code", "energy_above_hull_meV_per_atom": 104, "magnetic_order": "ferrimagnetic", "kind_of_order_is_decided_in_this_method": false}, "notes_on_the_results": {"notes": ["Within 1.5 eV of the Fermi level the density of states, per eV and atom and averaged over about 0.1 eV, is highest (1.50) at −0.70 eV. It stays above half of that from −0.93 to −0.18 eV. Within 1.5 eV of the Fermi level it is lowest (0.29) at −1.40 eV.", "The remaining notes are on the crystal's structure and ground state.", "The magnetic order is undecided, since the lowest states are too close to rank with confidence."]}, "run_times": {"this_property": ["Our DFT code, r²SCAN single point with density of states (9 atoms, 6×6×6 k-mesh, 12×12×12 k-mesh for the density of states, spin-polarised): 33 s on 16 vCPUs (Intel Xeon)."]}}